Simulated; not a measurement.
{"title": "On bare amorphous HfO₂, COCl₂ hands one Cl to one Hf atom, while the rest of it bonds to an O atom", "sort": "barrier of a ligand's transfer to an oxide", "process": "A model of a step in thermal atomic layer etching. Materials and reagents are varied systematically, so this pair needn't be a known or workable etch.", "equation": "O* + COCl₂ → O–COCl* + Cl*", "notation": "A star marks what is bound to the surface. Each gas is the one written molecule, though some would condense or form dimers, as those of Al and Ga do strongly.", "surface": "bare amorphous HfO₂. The reacting atom is one of the top Hf atoms, chosen for its low coordination. It starts with 5 O as neighbours. Only paths that hand the ligand to that atom were searched.", "series": [{"series": "On oxides, COCl₂ hands one Cl to a metal atom, while the rest of it bonds to an O atom", "what_changes": "the surface", "here": "bare amorphous HfO₂"}, {"series": "On bare amorphous HfO₂, a reagent hands one Cl to one Hf atom, while the rest of it bonds to an O atom", "what_changes": "the reagent", "here": "COCl₂"}], "method": {"slab": "The slab was cut from a glass that the learned potential PET-MAD-S 1.6 quenched from the melt, and that r²SCAN+rVV10 relaxed to zero stress. Its lower part is held, and carries three split water molecules. That potential placed the water, and annealed the slab, and r²SCAN+rVV10 then chose among several forms. For this record DFT relaxed all but the 49 held atoms of the slab's 93 (Hf₂₈H₆O₅₉), in a periodic cell of 11.05 by 10.82 Å at 92° (1.19 nm²) that is 27.5 Å high.", "dft": "Plane-wave PAW DFT, with a cutoff of 540 eV (around which the plane waves fade out), the Γ point alone, Gaussian smearing of 0.02 eV and a dipole correction. Each gas is one molecule in a box, at the same cutoff. Structures were converged on r²SCAN+rVV10's own forces, to 0.03 eV/Å unless a doubt says otherwise, by our optimiser, in which a learned potential only chooses the next point. Each energy is then a single point with a search for lower electronic states, magnetic ones included. The values in HSE06-D3(BJ), rev-vdW-DF2, RPBE and ωB97M-V are such single points on r²SCAN+rVV10's structures, and not those methods' own minima or saddles. RPBE has no dispersion term, so can put a state that dispersion binds, as it does a large adsorbed molecule, far too high.", "search": "Paths were searched with the potential PET-MAD (PET-MAD-S 1.6, learned from r²SCAN without spin), with D3(BJ) added. From 16 choices of reacting atoms it relaxed 196 poses with the bonds half made, tried to climb from 28 of them to saddles, and drove the bonds from 20 other starts, and found 15 paths, repeats included. The choices were of these sorts: C goes to a bridging O of the same Hf atom; C goes to a bridging O that isn't bonded to that Hf atom. 6 of the lowest paths were then tried in DFT. The record gives one that runs downhill from the gas if there is one, and otherwise the lowest, preferring those without side reactions. Each saddle has a negative curvature in DFT, and was followed down on both sides. A lower path, or another reaction altogether, may exist. Any barrier between the gas and the path's start wasn't searched for in DFT.", "zero_point_terms": "They are harmonic, from the vibrations of 13 atoms at and around the reacting bonds, with all the others held.", "warnings": "The optimiser's points go through the program's interface for dynamics, which can warn of a trajectory's energy whenever the search jumps to an unrelated structure. A real change of electronic state at a given structure shows against its single point, and is then listed as a doubt."}, "known_errors": ["This sort of step hasn't been checked against measurements on surfaces.", "A search with twice the effort and another seed led DFT to a highest saddle or a product over 0.1 eV lower in 8 of 28 repeated cases (by up to 1.19 eV), and to another sort of outcome in 3. On bare oxides alone, it found a lower one in 4 of 7. A finer k-mesh changed 14 cases' energies by 0.003 eV on average (0.4% of their mean size), and by at most 0.01.", "Molecules and crystals passed our check of the changes between like cases, against measured or tabulated enthalpies, which include the vibrations that these energies lack. r²SCAN+rVV10's mean errors, with their shares of the enthalpies' mean size, were 0.17 eV (5%) for 19 sublimations of halides, 0.10 eV (9%) for 13 gaseous dimers and adducts, 0.31 eV (33%) for 9 gas reactions that each exchange two to four F for Cl (half of it from InF₃ alone) and 0.33 eV (35%) for 4 reactions that form gaseous acetylacetonates. In the first two groups its values mostly lie above the enthalpies. On r²SCAN+rVV10's structures the four shares were 4, 8, 50 and 52% in HSE06-D3(BJ); 11, 10, 39 and 46% in rev-vdW-DF2; 43, 42, 41 and 53% in RPBE; 4, 5, 35 and 24% in ωB97M-V.", "Energies are electronic ones, extrapolated to no smearing, with no zero-point, thermal or entropy terms and no spin–orbit coupling. They hold for this slab and coverage, and the slab's size wasn't varied for this case.", "Products in which the halogen has also taken the site of one of the surface's O weren't sought, so the series leave out the few that turned up. "], "doubts": ["This is one patch of 1.2 nm² of one glass, whose sites differ from each other and from other patches'."], "reacting_bonds": {"site_and_mechanism": "C goes to a bridging O that isn't bonded to that Hf atom", "bonds_to_form": ["Cl97–Hf84", "C94–O82"], "bonds_to_break": ["C94–Cl97"]}, "outcome": "One saddle was found on the path.", "values": [{"quantity": "barrier", "definition": "The energy of the saddle less that of the adsorbed complex. The path itself starts 0.35 eV above the latter, and no barrier between those two was calculated.", "eV": {"r²SCAN+rVV10": 0.41, "HSE06-D3(BJ)": 0.47, "rev-vdW-DF2": 0.35, "RPBE": 0.27, "ωB97M-V": 0.54}, "agreement": "The slab's 4 methods with dispersion span 0.19 eV, or 46% of r²SCAN+rVV10's value.", "zero_point_term_to_add_eV": {"r²SCAN+rVV10": -0.04}}, {"quantity": "saddle's energy from the gas", "definition": "The energy of the saddle less that of the reactants apart. It's negative where the saddle lies below the gas's level.", "eV": {"r²SCAN+rVV10": -0.7, "HSE06-D3(BJ)": -0.63, "rev-vdW-DF2": -0.55, "RPBE": 0.29, "ωB97M-V": -0.61}, "agreement": "The slab's 4 methods with dispersion agree on the sign, and span 0.15 eV, or 21% of r²SCAN+rVV10's value. RPBE, without dispersion, has the opposite sign to r²SCAN+rVV10.", "zero_point_term_to_add_eV": {"r²SCAN+rVV10": 0.0}}, {"quantity": "reverse barrier", "definition": "The energy of the saddle less that of the path's end.", "eV": {"r²SCAN+rVV10": 2.63, "HSE06-D3(BJ)": 2.77, "rev-vdW-DF2": 2.34, "RPBE": 2.24, "ωB97M-V": 2.77}, "agreement": "The slab's 4 methods with dispersion span 0.43 eV, or 16% of r²SCAN+rVV10's value.", "zero_point_term_to_add_eV": {"r²SCAN+rVV10": -0.06}}, {"quantity": "adsorption energy", "definition": "The energy of the adsorbed complex less that of the reactants apart. It's negative where the gas binds, before it reacts. Only places near the reacting sites were searched.", "eV": {"r²SCAN+rVV10": -1.12, "HSE06-D3(BJ)": -1.1, "rev-vdW-DF2": -0.9, "RPBE": 0.01, "ωB97M-V": -1.15}, "agreement": "The slab's 4 methods with dispersion agree on the sign, and span 0.25 eV, or 22% of r²SCAN+rVV10's value.", "zero_point_term_to_add_eV": {"r²SCAN+rVV10": 0.04}}, {"quantity": "reaction energy", "definition": "The energy of the path's end less that of the reactants apart. It's negative where the step releases energy. The product is the minimum in which this path ends, and may not be the lowest.", "eV": {"r²SCAN+rVV10": -3.33, "HSE06-D3(BJ)": -3.41, "rev-vdW-DF2": -2.89, "RPBE": -1.96, "ωB97M-V": -3.38}, "agreement": "The slab's 4 methods with dispersion agree on the sign, and span 0.52 eV, or 16% of r²SCAN+rVV10's value. RPBE, without dispersion, has the same sign as r²SCAN+rVV10.", "zero_point_term_to_add_eV": {"r²SCAN+rVV10": 0.06}}, {"quantity": "reaction energy to the lowest product found", "definition": "The same equation's energy, to the lowest product of a separate search over sites and conformers, which a learned potential proposed and DFT relaxed. No path to that product was calculated. This case's series take this value. Its route or site: C goes to a bridging O that isn't bonded to that Hf atom. In it O82 is bonded to C94 and Hf74; Hf84 is bonded to O81, O68, O78, O83, O54 and Cl97; C94 is bonded to O95, O82 and Cl96; Cl97 is bonded to Hf84.", "eV": {"r²SCAN+rVV10": -3.86, "HSE06-D3(BJ)": -3.97, "rev-vdW-DF2": -3.35, "RPBE": -2.35, "ωB97M-V": -3.97}, "agreement": "The slab's 4 methods with dispersion agree on the sign, and span 0.62 eV, or 16% of r²SCAN+rVV10's value. RPBE, without dispersion, has the same sign as r²SCAN+rVV10."}], "rate_constants": {"about": "log₁₀ of rates in s⁻¹ over one saddle at one site, by harmonic transition-state theory. Each takes its method's energies, and r²SCAN+rVV10's quantum vibrations of the atoms that the zero-point terms cover, with those under 50 cm⁻¹ raised to that. The spread is that of the methods with dispersion. It isn't the whole error, since tunnelling, other paths, anharmonic motion and the other atoms' entropy are left out. None is given where a barrier is too low for the theory, or from a molecule that the method binds by under 3kT. They haven't been checked against measurements, and aren't rates of growth or etching.", "tables": [{"of": "From the adsorbed complex over the saddle. The molecule can desorb instead, so this doesn't rank gases by how readily they react.", "rates": [{"celsius": 150, "log10_per_second": {"r²SCAN+rVV10": 7.9, "HSE06-D3(BJ)": 7.3, "rev-vdW-DF2": 8.7, "RPBE": null, "ωB97M-V": 6.4}, "spread_in_decades": 2.3}, {"celsius": 250, "log10_per_second": {"r²SCAN+rVV10": 8.9, "HSE06-D3(BJ)": 8.3, "rev-vdW-DF2": 9.4, "RPBE": null, "ωB97M-V": 7.6}, "spread_in_decades": 1.8}, {"celsius": 350, "log10_per_second": {"r²SCAN+rVV10": 9.5, "HSE06-D3(BJ)": 9.0, "rev-vdW-DF2": 10.0, "RPBE": null, "ωB97M-V": 8.5}, "spread_in_decades": 1.5}]}, {"of": "Backwards from the path's end over the saddle.", "rates": [{"celsius": 150, "log10_per_second": {"r²SCAN+rVV10": -18.3, "HSE06-D3(BJ)": -20.0, "rev-vdW-DF2": -14.9, "RPBE": -13.7, "ωB97M-V": -19.9}, "spread_in_decades": 5.1}, {"celsius": 250, "log10_per_second": {"r²SCAN+rVV10": -12.4, "HSE06-D3(BJ)": -13.8, "rev-vdW-DF2": -9.6, "RPBE": -8.7, "ωB97M-V": -13.7}, "spread_in_decades": 4.2}, {"celsius": 350, "log10_per_second": {"r²SCAN+rVV10": -8.4, "HSE06-D3(BJ)": -9.5, "rev-vdW-DF2": -6.0, "RPBE": -5.3, "ωB97M-V": -9.5}, "spread_in_decades": 3.5}]}]}, "states": {"about": "All of these are r²SCAN+rVV10's, unless a key names another method. An atom's number is its place in the cell, and a bonded neighbour is any atom within about 1.3 times the sum of the covalent radii, which at a saddle can be a mere contact. Energies count from the surface before the step, with any arriving gas far away. An imaginary wavenumber is from DFT's curvature along a direction that the optimiser's model gave, so its size is a lower limit. Stiff vibrations are the harmonic ones above 1300 cm⁻¹, of the atoms around the reacting bonds alone. A slab's gap and edges are those of the whole thin slab at its k-points, surface states and underside included, so they aren't the material's own. Where a molecule has no bound empty level, its LUMO is a state of its box. The dipole is the whole cell's, and is positive where its positive end is on top.", "in_order": [{"state": "the surface before the step", "is": "a minimum", "bonded_neighbours_Å": {"O82": "Hf64 1.97, Hf74 2.01", "Hf84": "O68 2.01, O83 2.01, O54 2.02, O81 2.06, O78 2.22"}, "bader_charges_e": {"O82": -1.26, "Hf84": 2.67}, "gap_eV": {"r²SCAN+rVV10": 4.29, "HSE06-D3(BJ)": 5.35}, "band_edges_from_the_vacuum_eV": {"r²SCAN+rVV10": {"highest_filled": -7.09, "lowest_empty": -2.8}, "HSE06-D3(BJ)": {"highest_filled": -7.79, "lowest_empty": -2.43}}, "dipole_e_Å": -0.37}, {"state": "the arriving gas", "is": "a molecule of COCl₂", "lengths_Å": {"C94–Cl97": 1.74}, "stiff_vibrations_per_cm": [1856], "bonded_neighbours_Å": {"C94": "O95 1.18, Cl96 1.74, Cl97 1.74", "Cl97": "C94 1.74"}, "bader_charges_e": {"C94": 1.42, "Cl97": -0.14}, "homo_lumo_gap_eV": {"r²SCAN+rVV10": 5.43, "HSE06-D3(BJ)": 6.68}}, {"state": "the adsorbed complex", "is": "a minimum off the path, the lowest that was found with the gas whole, which may lie at another site", "energy_eV": -1.12, "lengths_Å": {"C94–Cl97": 1.71, "O95–Hf84": 2.25, "C94–Hf84": 3.36}, "stiff_vibrations_per_cm": [1710], "bonded_neighbours_Å": {"Hf84": "O68 2.00, O83 2.06, O81 2.08, O54 2.08, O78 2.21, O95 2.25", "C94": "O95 1.20, Cl96 1.70, Cl97 1.71", "O95": "C94 1.20, Hf84 2.25", "Cl97": "C94 1.71"}, "bader_charges_e": {"Hf84": 2.72, "C94": 1.35, "O95": -1.23, "Cl97": -0.08, "sum over the atoms from the gas": 0.0}, "gap_eV": {"r²SCAN+rVV10": 2.87, "HSE06-D3(BJ)": 3.99}, "dipole_e_Å": 0.05, "other_bonds_since_the_reactants": "Hf84–O95 formed"}, {"state": "the path's start", "is": "a minimum", "energy_eV": -0.76, "lengths_Å": {"Cl97–Hf84": 2.77, "C94–O82": 2.74, "C94–Cl97": 1.83}}, {"state": "the saddle", "is": "a saddle", "energy_eV": -0.7, "lengths_Å": {"Cl97–Hf84": 2.71, "C94–O82": 2.21, "C94–Cl97": 1.93}, "angles_deg": {"C94–Cl97–Hf84": 114, "Cl97–C94–O82": 95}, "imaginary_wavenumber_per_cm": 177, "stiff_vibrations_per_cm": [1918], "bonded_neighbours_Å": {"O82": "Hf64 2.02, Hf74 2.05", "Hf84": "O68 2.00, O83 2.05, O81 2.07, O54 2.09, O78 2.21, Cl97 2.71", "C94": "O95 1.16, Cl96 1.73, Cl97 1.93", "Cl97": "C94 1.93, Hf84 2.71"}, "bader_charges_e": {"O82": -1.24, "Hf84": 2.68, "C94": 1.49, "Cl97": -0.31, "sum over the atoms from the gas": -0.07}, "gap_eV": {"r²SCAN+rVV10": 3.6, "HSE06-D3(BJ)": 4.76}, "dipole_e_Å": -0.27}, {"state": "the path's end", "is": "a minimum", "energy_eV": -3.33, "lengths_Å": {"Cl97–Hf84": 2.38, "C94–O82": 1.29, "C94–Cl97": 3.52}, "stiff_vibrations_per_cm": [1938], "bonded_neighbours_Å": {"O82": "C94 1.29, Hf64 2.24, Hf74 2.29", "Hf84": "O81 2.05, O68 2.05, O83 2.16, O78 2.19, O54 2.23, Cl97 2.38", "C94": "O95 1.17, O82 1.29, Cl96 1.87", "Cl97": "Hf84 2.38"}, "bader_charges_e": {"O82": -1.31, "Hf84": 2.68, "C94": 2.02, "Cl97": -0.66, "sum over the atoms from the gas": -0.11}, "gap_eV": {"r²SCAN+rVV10": 4.4, "HSE06-D3(BJ)": 5.5}, "dipole_e_Å": -0.72, "other_bonds_since_the_reactants": "Hf74–Cl96 formed"}]}, "structures": {"about": "Positions in Å of the reacting groups and the atoms that hold them, with the vacuum along +z. The minima and saddles are r²SCAN+rVV10's. The slab is periodic in its plane, so two bonded atoms may be printed a cell apart.", "the path's start": "O54 0.49 6.82 13.92; Hf64 2.32 10.17 14.88; O68 3.05 8.12 14.26; Hf74 4.61 11.88 16.32; O78 0.87 4.97 15.84; O81 3.37 5.27 15.48; O82 3.11 10.58 16.67; O83 0.98 8.51 15.89; Hf84 1.99 6.82 15.34; C94 2.81 8.72 18.65; O95 1.66 8.88 18.80; Cl96 4.10 9.50 19.47; Cl97 3.48 7.37 17.61", "the saddle": "O54 0.49 6.83 13.93; Hf64 2.31 10.15 14.85; O68 3.05 8.12 14.25; Hf74 4.63 11.86 16.32; O78 0.88 4.98 15.84; O81 3.37 5.26 15.48; O82 3.13 10.51 16.66; O83 0.98 8.54 15.87; Hf84 2.01 6.83 15.38; C94 2.82 9.18 18.40; O95 1.68 9.30 18.63; Cl96 4.16 9.84 19.28; Cl97 3.46 7.59 17.53", "the path's end": "O54 0.49 6.84 13.94; Hf64 2.26 10.07 14.73; O68 3.08 8.13 14.25; Hf74 4.75 12.09 16.27; O78 0.99 4.95 15.82; O81 3.44 5.28 15.06; O82 3.05 10.64 16.75; O83 1.05 8.64 15.79; Hf84 2.12 6.79 15.47; C94 2.70 10.56 17.99; O95 1.75 10.18 18.56; Cl96 4.14 11.31 18.94; Cl97 3.07 7.09 17.62"}, "run_times": ["search for a molecule's low forms with the learned potential OrbMol-v2 (4 atoms): 11 s on 8 vCPUs (AMD EPYC).", "search for the step's paths with the learned potential PET-MAD and D3(BJ) (97 atoms): 2,410 s on 16 vCPUs (AMD EPYC).", "r²SCAN+rVV10 relaxation, with the learned potential PET-MAD choosing the steps, 8 runs (93 to 97 atoms): 48 to 222 s each on 16 vCPUs (AMD EPYC, Intel Xeon).", "r²SCAN+rVV10 single point, with a search for lower electronic states, 11 runs (93 to 97 atoms): 91 to 280 s each on 16 vCPUs (AMD EPYC, Intel Xeon).", "r²SCAN+rVV10 relaxation of a molecule in the DFT code, with the learned potential PET-MAD choosing the steps (4 atoms): 28 s on 8 vCPUs (Intel Xeon).", "r²SCAN+rVV10 single point of a molecule in the DFT code, with a search for lower electronic states (4 atoms): 31 s on 8 vCPUs (Intel Xeon).", "r²SCAN+rVV10 search for saddles and their ends in the DFT code, with the learned potential PET-MAD choosing the steps (97 atoms): 1,187 s on 16 vCPUs (AMD EPYC).", "search for the lowest product with the learned potential PET-MAD and D3(BJ) (97 atoms): 236 s on 16 vCPUs (Intel Xeon).", "rev-vdW-DF2 single point, with a search for lower electronic states, 2 runs (93 to 97 atoms): 57 to 64 s each on 16 vCPUs (AMD EPYC).", "RPBE single point, with a search for lower electronic states, 2 runs (93 to 97 atoms): 36 to 86 s each on 16 vCPUs (AMD EPYC, Intel Xeon).", "HSE06-D3(BJ) single point, with a search for lower electronic states (97 atoms): 835 s on 16 vCPUs (Intel Xeon).", "ωB97M-V single point, with a search for lower electronic states (97 atoms): 2,867 s on 16 vCPUs (Intel Xeon).", "rev-vdW-DF2 single point of a molecule in the DFT code, with a search for lower electronic states (4 atoms): 19 s on 8 vCPUs (AMD EPYC).", "RPBE single point of a molecule in the DFT code, with a search for lower electronic states (4 atoms): 8 s on 8 vCPUs (AMD EPYC).", "HSE06-D3(BJ) single point of a molecule in the DFT code, with a search for lower electronic states (4 atoms): 23 s on 8 vCPUs (AMD EPYC).", "ωB97M-V single point of a molecule in the DFT code, with a search for lower electronic states (4 atoms): 36 s on 8 vCPUs (AMD EPYC).", "HSE06-D3(BJ) single point, with a search for lower electronic states (93 atoms): 19 s on one H200.", "ωB97M-V single point, with a search for lower electronic states (93 atoms): 41 s on one H200.", "rev-vdW-DF2 single points on 3 structures in the DFT code, with a search for lower electronic states (97 atoms): 209 s on 16 vCPUs (AMD EPYC).", "RPBE single points on 3 structures in the DFT code, with a search for lower electronic states (97 atoms): 119 s on 16 vCPUs (AMD EPYC).", "HSE06-D3(BJ) single points on 3 structures in the DFT code, with a search for lower electronic states (97 atoms): 53 s on one H200.", "ωB97M-V single points on 3 structures in the DFT code, with a search for lower electronic states (97 atoms): 119 s on one H200.", "r²SCAN+rVV10 force constants by finite differences in the DFT code, 4 runs (93 to 97 atoms): 654 to 1,546 s each on 16 vCPUs (AMD EPYC, Intel Xeon).", "r²SCAN+rVV10 force constants by finite differences in the DFT code (4 atoms): 76 s on 8 vCPUs (AMD EPYC)."]}